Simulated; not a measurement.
{"formula": "SrCoGa", "space_group": "C2/m", "property": "relaxed structure and formation energy", "method": {"name": "r²SCAN", "program": "dft", "known_error": "On magnetic metals in our tests, it missed measured formation enthalpies by 0.08 eV per atom and volumes by 2% on average. Its competing phases and elements may have used any of our builds. Put on one zero, their energies agreed within 0.13 meV per atom in nine of ten, but about one magnetic run in fifty ended in another state."}, "notes": ["A learned potential took the relaxation's first steps, and DFT finished it. No distortion of lower symmetry was looked for, except any that an order of spins or orbitals brings, so the crystal may be unstable against one.", "The hull is built from a list of measured and predicted phases of these elements, in the same method. Most of those were relaxed by a learned potential and then loosely by DFT, which in a few left the potential's cell as it was.", "In our tests the cohesive energies of 22 transition metals missed by 0.4 eV per atom on average, and a compound carries its elements' errors in proportion.", "The states at the Fermi level are averaged over about 0.1 eV.", "A label such as Sr1 counts that element's sites, in the structure's order.", "Our list of phases has no other structure of this formula, so none was compared.", "r²SCAN puts the magnetic metals Cr, Fe and Co too low in energy beside many of their compounds, so one that has been made can seem unstable, most of all where that element is among its competing phases. In our tests, the formation energies of CoSb, Co₂P, Zr₂Co, HfCo₂, FeGe, FeSi and Cr₃Si lay about 0.1 to 0.2 eV per atom above measured ones, but those of Pt's alloys with Cr or Fe (CrPt₃, FePt, FePt₃ and Fe₃Pt) lay about as far below.", "r²SCAN can give a metal moments that are too large, or that the real one lacks, and can choose the wrong order."], "caution": "Some of these results are doubtful; see the notes after them.", "structure": {"cell": {"a": 14.726, "b": 4.064, "c": 11.478, "beta": 124.79}, "sites": [["Sr", "4i", 0.1045, 0, 0.4429], ["Sr", "4i", 0.1116, 0, 0.958], ["Co", "4i", 0.2074, 0, 0.75], ["Co", "4i", 0.217, 0, 0.2696], ["Ga", "4i", 0.384, 0, 0.2735], ["Ga", "4i", 0.3919, 0, 0.8005]], "relaxed_in": "r²SCAN", "before_relaxation": {"source": "a calculated one from the Alexandria database", "space_group": "C2/m", "cell": {"a": 12.245, "b": 4.13, "c": 5.692, "beta": 103.74}, "sites": [["Sr", "4i", 0.1116, 0, 0.3139], ["Co", "4i", 0.2134, 0, 0.8993], ["Ga", "4i", 0.3863, 0, 0.2088]]}}, "values": {"formation_energy_eV_per_atom": -0.177, "energy_above_hull_meV_per_atom": 157, "cohesive_energy_eV_per_atom": 3.3, "band_gap_eV": 0.0, "states_at_fermi_level_per_eV_per_atom": 0.42, "unenhanced_sommerfeld_coefficient_mJ_per_K2_per_mol_of_atoms": 0.98, "density_g_per_cm3": 5.09, "volume_Å3_per_atom": 23.51, "magnetic_order": "ferromagnetic", "kind_of_order_is_decided_in_this_method": false, "net_moment_μB_per_formula_unit": 1.3, "dimensions_of_bonding": 3, "is_polar": false, "nearest_neighbours_Å": {"Co–Ga": 2.37, "Co–Co": 2.39, "Sr–Co": 2.94}, "neighbours": {"Sr1": "5 Co at 2.94 to 3.79 Å, 7 Ga at 3.35 to 3.86 Å and 1 Sr at 3.82 Å", "Sr2": "4 Co (1 at 2.98, 1 at 3.39 and 2 at 3.50 Å), 7 Ga at 3.35 to 3.55 Å and 2 Sr at 3.82 and 3.92 Å", "Co1": "3 Ga (2 at 2.37 and 1 at 2.43 Å), 2 Co at 2.39 Å and 4 Sr (1 at 2.94, 1 at 3.39 and 2 at 3.50 Å)", "Co2": "2 Co at 2.39 Å, 3 Ga (2 at 2.42 and 1 at 2.43 Å) and 4 Sr (1 at 2.98, 1 at 3.23 and 2 at 3.47 Å)", "Ga1": "3 Co (2 at 2.37 and 1 at 2.43 Å) and 7 Sr at 3.35 to 3.76 Å", "Ga2": "3 Co (2 at 2.42 and 1 at 2.43 Å) and 6 Sr (2 at 3.35, 2 at 3.46 and 2 at 3.48 Å)"}, "shortest_distances_of_other_pairs_Å": {"Ga–Ga": 3.8}, "lowest_mixture_of_other_formulas": [{"formula": "Sr8Ga7", "space_group": "P2_13", "share_of_atoms": 0.556, "formation_energy_eV_per_atom": -0.481, "structure_is_from": "the Materials Project"}, {"formula": "Co", "share_of_atoms": 0.333}, {"formula": "SrGa2", "space_group": "P6/mmm", "share_of_atoms": 0.111, "formation_energy_eV_per_atom": -0.602, "structure_is_from": "the Materials Project"}], "energy_above_that_mixture_meV_per_atom": 157}, "notes_on_the_results": {"notes": ["The crystal's relaxation began in space group C2/m with 6 atoms in the primitive cell, and didn't keep that symmetry.", "The formation energy is relative to fcc Sr (ferromagnetic in r²SCAN, unlike the real metal; the moments lower that metal by about 8 meV per Sr atom), ferromagnetic fcc Co (lower in r²SCAN than its usual form) and α-Ga.", "The magnetic order is undecided, since an order that lay near or below parallel spins in rougher runs has no final run on this structure."]}, "run_times": {"relaxation_and_ground_state": ["The learned potential PET-OMat, first guess at the structure, which DFT may not use (6 atoms): 11 s on 4 vCPUs (AMD EPYC).", "r²SCAN single point, 2 runs (6 atoms): 15 s (64 k-points, spin-polarised) and 16 s (360 k-points, light settings) on 4 vCPUs (Intel Xeon).", "r²SCAN single point, 25 runs (spin-polarised): from 12 s (6 atoms, 360 k-points, light settings) to 2.6 min (24 atoms, 192 k-points) on 16 vCPUs (Intel Xeon), summing to 16 min.", "r²SCAN relaxation, 10 runs (spin-polarised): from 21 s (6 atoms, 315 k-points, 6 steps) to 4.2 min (24 atoms, 192 k-points, 6 steps) on 16 vCPUs, summing to 16 min.", "r²SCAN single point with band energies (12 atoms, 400 k-points, bands at 225 k-points, spin-polarised): 2.6 min on 16 vCPUs (Intel Xeon).", "Together these used 9.1 vCPU-hours."]}}